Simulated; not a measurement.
{"subject": "Segregation of Cl in place of Si to the coincidence interface of tetragonal MoSi2(110) with Si-terminated 3C-SiC(111)", "series": ["Guests in place of Si at the coincidence interface of tetragonal MoSi2(110) with Si-terminated 3C-SiC(111), in which the guest changes", "Cl in place of Si at the interfaces of MoSi2 (C11b), in which the other material or the faces that meet changes"], "method": "Plane-wave PAW r²SCAN, at a cutoff of 450 eV, with no spin–orbit coupling, zero-point energy or entropy. The periodic cell has 144 sites and one guest for every 0.71 nm² of the interface, 9.0 Å from its images. Its size is fixed, and its second interface, whose atoms are held, is 13.5 Å away across the MoSi2. The learned potential PET-MAD proposed forms at the interface from 73 starts. r²SCAN relaxed 7 of those forms, mostly the likeliest to be lowest. The perfect crystal, in a cell of 81 sites, was searched likewise. Throughout, the perfect crystal included, the guest replaces one Si atom. It may prefer another sort of site, which isn't compared here. A guest beside a vacancy wasn't tried, and a large one may lie lower there. Nor was it tried on the sites of the SiC or inside that, where it may lie lower. Relaxations ran to 0.015 eV/Å, looser than the program's default, on 6 k-points with a Gaussian smearing of 0.25 eV. Each energy is a single point on 35 k-points, at a smearing of 0.15 eV, with a search for lower electronic states, extrapolated to no smearing. In those the program solves a few k-points and interpolates to the rest, which isn't its default, and the search's trials take a coarser mesh. The other cells' meshes are about as dense. The other methods are such single points on r²SCAN's lowest structures, scaled to their own volume of MoSi2: PBEsol (390 eV, lengths × 0.9978) and RPBE (390 eV, lengths × 1.0101). Neighbours are an element's atoms up to 1.25 times as far as its nearest. A segregation energy is a form's energy less that of the guest's lowest form in the perfect crystal, so a negative one means that the interface binds it. The perfect crystal's lowest form was also relaxed in r²SCAN in a cell of 432 sites. That changes its lowest energy by +0.02 eV in r²SCAN, +0.01 eV in PBEsol and +0.02 eV in RPBE, and the segregation energies count from there. Whether the guest would dissolve or precipitate isn't tested.", "known_errors": "In our tests on 6 cases at interfaces, twice the area moved the lowest segregation energy by 0.04 eV on average (8% of the mean size, and at most 0.11 eV), and the change in the work of separation by 0.07 eV on average (8% of the mean size, and at most 0.18 eV). Harder searches on other potentials found a form over 0.05 eV lower, in the bulk or at the interface, in none of 20 random cases, and on the faces in 4 of 20. None of those tests had a compound wire or SiO2. In MoSi2 and WSi2 a defect's energy can converge slowly with the cell's size. So a weak binding's sign may differ at a lower coverage. ", "lab_check": "Too few measurements could be compared to pass or fail our segregation energies at interfaces. Against the only one, a loosely measured enthalpy at Al's interface with Al₂O₃, r²SCAN bound the guest too weakly, by 57% of the measured size.", "clean_interface": {"method": "r²SCAN", "surface_cells_of_wire_and_partner": [4, 9], "angle_between_their_shortest_lattice_vectors_deg": 0.1, "wire_strain_percent": 0, "partner_principal_strains_percent": [-2.0, -2.3], "wire_thickness_A": 13.5, "partner_thickness_A": 10.5, "wire_atoms_in_a_full_layer": 12, "wire_atoms_added_at_the_interface": 0, "wires_outer_layers": [{"atoms": 12, "spacing_from_the_partners_first_layer_A": 2.42}], "pairs_across_the_interface": {"Mo-C": {"shortest_A": 3.04}, "Mo-Si": {"shortest_A": 2.52, "within_3.18_A": {"pairs_per_nm2": 9.9, "mean_A": 2.78}}, "Si-C": {"shortest_A": 3.09}, "Si-Si": {"shortest_A": 2.34, "within_2.66_A": {"pairs_per_nm2": 2.8, "mean_A": 2.4}}}, "work_of_separation_J_m2": 3.28, "work_of_parting_one_layer_within_the_wire_J_m2": 4.05, "found_by": "learned potentials' searches over translations and the number of the wire's formula units, with the lowest forms relaxed in r²SCAN. The orientation and termination were chosen, and the interface was kept sharp."}, "in_the_perfect_crystal": [{"form": "in place of Si", "r²SCAN": {"site_without_the_guest": {"neighbours": "9 Si at a mean 2.88 Å and 5 Mo at a mean 2.60 Å", "Voronoi_volume_A3": 13.4}, "guest_to_neighbours_A": {"Mo": [2.45, 2.73, 2.73, 2.73, 2.73], "Si": [2.66, 2.66, 2.66, 2.66, 2.79, 3.2, 3.2, 3.2, 3.21]}, "guest_Voronoi_volume_A3": 14.3, "largest_move_of_the_host_A": 0.12, "guest_Bader_charge_e": -0.69, "guest_Hirshfeld_moment_muB": 0.0}, "PBEsol": {"guest_Hirshfeld_moment_muB": 0.0}, "RPBE": {"guest_Hirshfeld_moment_muB": 0.0}}], "at_the_interface": [{"form": "in place of Si, 1.1 Å from the plane", "such_places_per_nm2": 1.41, "r²SCAN": {"site_without_the_guest": {"neighbours": "5 Si at a mean 2.61 Å and 4 Mo at a mean 2.61 Å", "Voronoi_volume_A3": 14.3}, "guest_off_that_site_A": 0.56, "guest_to_neighbours_A": {"Si": [2.2], "Mo": [2.63, 2.65, 2.65, 3.27]}, "guest_Voronoi_volume_A3": 16.2, "largest_move_of_the_host_A": 0.31, "guest_Bader_charge_e": -0.8, "guest_Hirshfeld_moment_muB": 0.0, "segregation_energy_eV": -3.26}, "PBEsol": {"guest_Hirshfeld_moment_muB": 0.0}, "RPBE": {"guest_Hirshfeld_moment_muB": 0.0}}, {"form": "in place of Si, 1.0 Å from the plane", "such_places_per_nm2": 1.41, "r²SCAN": {"site_without_the_guest": {"neighbours": "5 Si at a mean 2.60 Å and 4 Mo at a mean 2.66 Å", "Voronoi_volume_A3": 14.3}, "guest_off_that_site_A": 0.39, "guest_to_neighbours_A": {"Si": [2.18], "Mo": [2.57, 2.59, 2.64]}, "guest_Voronoi_volume_A3": 15.7, "largest_move_of_the_host_A": 0.29, "guest_Bader_charge_e": -0.81, "guest_Hirshfeld_moment_muB": 0.0, "segregation_energy_eV": -2.74}}, {"form": "in place of Si, 0.6 Å from the plane", "such_places_per_nm2": 1.41, "r²SCAN": {"site_without_the_guest": {"neighbours": "8 Si at a mean 2.81 Å, 4 Mo at a mean 2.59 Å and 2 C at a mean 3.50 Å", "Voronoi_volume_A3": 14.2}, "guest_off_that_site_A": 0.98, "guest_to_neighbours_A": {"Si": [2.14, 2.49], "Mo": [2.5, 2.55], "C": [2.89, 3.07, 3.26]}, "guest_Voronoi_volume_A3": 16.5, "largest_move_of_the_host_A": 0.73, "guest_Bader_charge_e": -0.87, "guest_Hirshfeld_moment_muB": 0.0, "segregation_energy_eV": -2.52}}, {"form": "in place of Si, 0.6 Å from the plane", "such_places_per_nm2": 1.41, "r²SCAN": {"site_without_the_guest": {"neighbours": "8 Si at a mean 2.83 Å, 4 Mo at a mean 2.60 Å and 3 C at a mean 3.67 Å", "Voronoi_volume_A3": 14.3}, "guest_off_that_site_A": 0.79, "guest_to_neighbours_A": {"Si": [2.19, 2.55], "Mo": [2.55, 2.61, 3.14], "C": [2.86, 3.04, 3.47]}, "guest_Voronoi_volume_A3": 15.9, "largest_move_of_the_host_A": 0.35, "guest_Bader_charge_e": -0.85, "guest_Hirshfeld_moment_muB": 0.0, "segregation_energy_eV": -2.07}}, {"form": "in place of Si, 0.6 Å from the plane (the roomiest site)", "such_places_per_nm2": 1.41, "r²SCAN": {"site_without_the_guest": {"neighbours": "4 Mo at a mean 2.63 Å, 7 Si at a mean 2.77 Å and 3 C at a mean 3.53 Å", "Voronoi_volume_A3": 14.4}, "guest_off_that_site_A": 0.84, "guest_to_neighbours_A": {"Si": [2.2, 2.48], "Mo": [2.52, 2.53], "C": [2.93, 3.01, 3.42]}, "guest_Voronoi_volume_A3": 16.0, "largest_move_of_the_host_A": 0.5, "guest_Bader_charge_e": -0.86, "guest_Hirshfeld_moment_muB": 0.0, "segregation_energy_eV": -1.99}}, {"form": "in place of Si, 0.7 Å from the plane", "such_places_per_nm2": 1.41, "r²SCAN": {"site_without_the_guest": {"neighbours": "6 Si at a mean 2.69 Å, 4 Mo at a mean 2.62 Å and 3 C at a mean 3.52 Å", "Voronoi_volume_A3": 14.2}, "guest_off_that_site_A": 0.64, "guest_to_neighbours_A": {"Si": [2.27, 2.57], "Mo": [2.57, 2.57, 3.05], "C": [2.94, 3.1, 3.55]}, "guest_Voronoi_volume_A3": 15.8, "largest_move_of_the_host_A": 0.28, "guest_Bader_charge_e": -0.82, "guest_Hirshfeld_moment_muB": 0.0, "segregation_energy_eV": -1.91}}, {"form": "in place of Si, 3.5 Å from the plane (the tightest site)", "such_places_per_nm2": 1.41, "r²SCAN": {"site_without_the_guest": {"neighbours": "5 Mo at a mean 2.58 Å and 8 Si at a mean 2.82 Å", "Voronoi_volume_A3": 13.1}, "guest_to_neighbours_A": {"Mo": [2.39, 2.53, 2.57, 2.59, 2.65], "Si": [2.69, 2.74, 2.74, 2.75, 2.85, 3.19, 3.21, 3.23, 3.24]}, "guest_Voronoi_volume_A3": 13.8, "largest_move_of_the_host_A": 0.28, "guest_Bader_charge_e": -0.71, "guest_Hirshfeld_moment_muB": 0.0, "segregation_energy_eV": -1.02}}], "lowest_form": {"segregation_energy_eV": {"r²SCAN": -3.26, "PBEsol": -2.78, "RPBE": -2.85}, "agreement": "The methods agree on the sign. In r²SCAN, PBEsol and RPBE the interface binds the guest. They span 0.48 eV, or 15% of the largest."}, "cohesion": {"method": "The cell is parted between its two materials by 13 Å of vacuum, with a dipole correction, and relaxed. The change in the work of separation is the guest's energy on the faces less that in its lowest form at the interface (Rice and Wang's measure), so a positive one strengthens it and a negative one embrittles it. This is ideal brittle parting, with no plasticity, and it matters only as far as the guest gathers there. r²SCAN relaxed 2 of the potential's forms on the faces. The two materials stay joined at the cell's second interface.", "lab_check": "This sort missed its lab check, of the sign of a guest's effect on adhesion. With the guest in the lowest form that counted on either face, r²SCAN (in some cases r²SCAN+rVV10) had the right sign in 12 of 13 cases where it lowers a measured adhesion, and in 6 of 11 where it raises one (3 of 11 before we found values on oxides' faces unsound, and stopped counting them). With the guest kept on the wire's face those were 9 of 13 and 9 of 11. Most of the measurements are loose, and a bare face can be far more reactive than a real one.", "doubts": ["Some of these results are doubtful; see the notes after them."], "with_the_guest_on_the_face_of_the_wire": {"form": "1.8 Å beyond the outermost plane of the face of MoSi2, with one Si site left empty 2.4 Å away", "r²SCAN": {"site_without_the_guest": {"neighbours": "4 Si at a mean 2.61 Å and 4 Mo at a mean 2.61 Å"}, "guest_off_that_site_A": 2.37, "guest_to_neighbours_A": {"Si": [2.32], "Mo": [2.61]}, "largest_move_of_the_host_A": 0.13, "guest_Bader_charge_e": -0.71, "guest_Hirshfeld_moment_muB": 0.0, "change_in_work_function_eV": 0.36, "segregation_energy_eV": -4.97}, "PBEsol": {"guest_Hirshfeld_moment_muB": 0.0}, "RPBE": {"guest_Hirshfeld_moment_muB": 0.0}, "change_in_work_of_separation_eV_per_guest": {"r²SCAN": -1.71, "PBEsol": -1.38, "RPBE": -1.86}, "at_this_coverage": {"r²SCAN": {"J_m2": -0.39, "percent_of_the_clean_work": -11.8}}, "agreement": "The methods agree on the sign. In r²SCAN, PBEsol and RPBE it lowers the work of this parting, which isn't the easiest. They span 0.48 eV, or 26% of the largest."}, "with_the_guest_on_the_face_of_the_other_material": {"form": "2.1 Å beyond the outermost plane of the face of SiC, with one Si site left empty on the other face", "r²SCAN": {"site_without_the_guest": {"neighbours": "4 Si at a mean 2.61 Å and 4 Mo at a mean 2.61 Å"}, "guest_to_neighbours_A": {"Si": [2.08]}, "largest_move_of_the_host_A": 0.07, "guest_Bader_charge_e": -0.8, "guest_Hirshfeld_moment_muB": 0.09, "change_in_work_function_eV": 0.06, "segregation_energy_eV": -5.95}, "PBEsol": {"guest_Hirshfeld_moment_muB": 0.1}, "RPBE": {"guest_Hirshfeld_moment_muB": 0.09}, "change_in_work_of_separation_eV_per_guest": {"r²SCAN": -2.68, "PBEsol": -2.32, "RPBE": -2.86}, "at_this_coverage": {"r²SCAN": {"J_m2": -0.61, "percent_of_the_clean_work": -18.5}}, "agreement": "The methods agree on the sign. In r²SCAN, PBEsol and RPBE it lowers the work of separation of the interface. They span 0.54 eV, or 19% of the largest."}, "notes_on_the_results": {"doubts": ["In r²SCAN, PBEsol and RPBE, on the faces, the cell without the guest is magnetic, and the guest can change its moments."]}}, "structure": {"about": "The lowest form at the interface, relaxed in r²SCAN, in Å, from the guest outwards. The interface is normal to z.", "cell": [[9.035, 0.0, 0.0], [4.496, 7.837, 0.0], [-0.496, 0.055, 24.047]], "atoms": "Cl 0.00 0.00 0.00; Si 0.00 0.10 2.19; Mo 0.02 2.56 -0.61; Mo -2.20 -1.33 -0.64; Mo 2.23 -1.29 -0.61; Si 2.34 1.32 -0.80; Si -2.38 1.35 -0.70; Si 0.02 -2.77 -0.71; C -1.51 -0.77 2.58; C 1.52 -0.77 2.60; Si -1.10 -0.71 -2.90; C 0.00 1.85 2.59; Mo 1.18 0.62 -2.99; Si -1.53 -2.47 1.78; Si 1.58 -2.46 1.81; Si 2.98 0.03 1.78; Si -2.98 0.06 1.78; Si 1.44 2.72 1.78; Si -1.08 1.88 -2.85; Si -1.44 2.75 1.82; Si 1.15 -1.96 -2.85; C 0.03 -3.36 2.38; C 2.99 1.83 2.36; C -2.99 1.85 2.39; Si 1.12 3.21 -2.86; Mo -3.37 0.59 -2.93; Si 3.40 -0.71 -2.87; Si -2.27 3.89 -0.63; Si 2.29 3.88 -0.63; Mo -1.11 -3.31 -2.94; Si 4.53 0.01 -0.64; Si -1.51 -0.75 4.45; Si 1.53 -0.75 4.46; Si -3.34 -1.99 -2.81; Si 0.01 1.88 4.45; Si 3.40 1.91 -2.98; C -2.99 -3.39 2.49; Si 0.03 -0.07 -5.17; C -4.51 -0.76 2.47; Si -4.47 -2.62 -0.46; Mo 4.51 2.58 -0.86; C 0.02 -1.62 5.03; C 1.53 1.01 5.03; C -1.51 1.01 5.04; Si 0.03 -3.35 4.31; Si -4.50 -2.52 1.88; Si 4.52 2.71 1.68; Si 3.01 1.86 4.28; Si -2.99 1.87 4.32; Si -2.24 1.23 -5.15; Mo 0.01 2.55 -5.15; Si 2.26 1.22 -5.16; Mo -2.23 -1.38 -5.16; Mo 2.29 -1.39 -5.15; Si 0.03 -2.69 -5.15; C -3.02 -1.62 5.01; C 3.04 -1.62 5.05; C 0.00 3.63 5.05; Si -2.99 -3.36 4.37; Si -4.51 -0.74 4.36; C 4.52 1.01 4.95; Si 2.28 3.85 -5.15; C 3.02 3.60 4.95; Si 4.55 -0.07 -5.15; Si 0.02 -1.59 6.91; Mo -5.61 -3.30 -2.85; Si 1.53 1.03 6.89; Si -1.50 1.03 6.91; Si 5.68 3.23 -2.93; Si -4.49 -2.69 -5.12; C -6.00 -3.37 2.53; Mo 4.54 2.54 -5.18; Mo 1.16 0.55 -7.41; C 0.03 0.17 7.52; Si -1.11 -0.76 -7.41; Si -3.01 -1.60 6.89; Si -1.09 1.86 -7.41; Si 3.03 -1.60 6.93; Si 1.17 -2.05 -7.41; Si -0.01 3.64 6.94; C -1.49 -2.47 7.48; C -3.01 0.15 7.48; C 3.03 0.15 7.52; C 1.51 -2.46 7.58; Si 1.14 3.16 -7.41; Mo -3.36 0.55 -7.40; C 1.51 2.78 7.52; Si -6.00 -3.35 4.39; Si 3.41 -0.76 -7.41; Mo -1.09 -3.37 -7.40; C -1.51 2.75 7.59; Si 4.53 1.03 6.85; Si 3.02 3.63 6.85; Si -3.34 -2.05 -7.41; Si 3.42 1.86 -7.43; C 6.02 3.61 5.00; C -4.49 -2.45 7.58; C 4.52 2.76 7.51; Si 6.81 3.86 -5.14; Si 0.05 0.20 9.41; Si 0.05 -0.12 -9.72; Si -1.49 -2.43 9.34; Si -3.00 0.18 9.35; Si 5.65 3.16 -7.42; Mo -5.61 -3.36 -7.38; Si 6.03 3.64 6.91; Si 3.05 0.19 9.39; Si 1.53 2.81 9.39; Si 1.52 -2.44 9.51; Mo 0.03 2.49 -9.63; Mo -2.22 -1.43 -9.63; Si -2.25 1.15 -9.66; Mo 2.30 -1.43 -9.63; Si -1.51 2.79 9.51; C -1.48 -0.68 9.90; Si 0.00 -2.74 -9.66; Si 2.27 1.17 -9.73; C 1.55 -0.66 10.14; C 0.05 1.93 10.14; C 3.01 1.91 9.96; C -0.05 -3.32 10.07; Si 2.30 3.79 -9.70; C -3.05 1.87 10.08; Si 4.55 -0.11 -9.70; Si -4.50 -2.43 9.49; Si 4.51 2.79 9.40; Si -4.48 -2.74 -9.61; Mo 4.53 2.48 -9.66; C -2.94 -3.29 10.07; C -4.47 -0.65 10.07; Si -1.56 -0.73 11.78; Mo 1.17 0.50 -11.89; Si -1.14 1.79 -11.83; Si 1.14 -2.15 -11.83; C -6.01 -3.31 10.07; Si 2.94 1.87 11.85; Si 6.80 3.80 -9.60; Mo -3.35 0.48 -11.92; Si 1.10 3.10 -11.97; Si -3.33 -2.10 -11.81; Mo -1.10 -3.40 -11.92; Si 3.39 -0.84 -11.97; Mo -5.59 -3.41 -11.74; Si 5.70 3.12 -11.85"}, "run_times": ["relaxations with the learned potential PET-MAD, which propose the guest's sites, 3 runs (81 to 144 atoms): 30 to 422 s each on 16 vCPUs (AMD EPYC, Intel Xeon).", "r²SCAN relaxation, 18 runs (81 to 144 atoms): 65 to 1,276 s each on 8 vCPUs (AMD EPYC, Intel Xeon).", "r²SCAN single point, with a search for lower electronic states, in the DFT code, 4 runs (81 atoms): 231 to 364 s each on 8 vCPUs (AMD EPYC).", "PBEsol stresses of the perfect crystal, for its lattice, in the DFT code (3 atoms): 20 s on 16 vCPUs (AMD EPYC).", "PBEsol single point, with a search for lower electronic states, in the DFT code, 4 runs (81 atoms): 127 to 183 s each on 8 vCPUs (AMD EPYC).", "RPBE stresses of the perfect crystal, for its lattice, in the DFT code (3 atoms): 19 s on 16 vCPUs (AMD EPYC).", "RPBE single point, with a search for lower electronic states, in the DFT code, 4 runs (81 atoms): 148 to 352 s each on 8 vCPUs (AMD EPYC, Intel Xeon).", "r²SCAN single point, with a search for lower electronic states, in the DFT code, 8 runs (144 atoms): 340 to 592 s each on 16 vCPUs (AMD EPYC, Intel Xeon).", "PBEsol single point, with a search for lower electronic states, in the DFT code, 2 runs (144 atoms): 190 to 243 s each on 16 vCPUs (AMD EPYC).", "RPBE single point, with a search for lower electronic states, in the DFT code, 2 runs (144 atoms): 114 to 171 s each on 16 vCPUs (AMD EPYC).", "r²SCAN single point, with a search for lower electronic states, in the DFT code, 3 runs (144 atoms): 73 to 88 s each on one H200.", "PBEsol single point, with a search for lower electronic states, in the DFT code, 3 runs (144 atoms): 41 to 44 s each on one H200.", "RPBE single point, with a search for lower electronic states, in the DFT code, 3 runs (144 atoms): 42 to 50 s each on one H200.", "rev-vdW-DF2 stresses of the perfect crystal, for its lattice, in the DFT code (3 atoms): 36 s on 16 vCPUs (Intel Xeon).", "rev-vdW-DF2 single point, with a search for lower electronic states, in the DFT code, 2 runs (81 atoms): 102 to 119 s each on 8 vCPUs (AMD EPYC).", "r²SCAN relaxation (432 atoms): 22 s on one H100.", "r²SCAN single point, with a search for lower electronic states, in the DFT code, 2 runs (432 atoms): 69 to 87 s each on one H100.", "PBEsol single point, with a search for lower electronic states, in the DFT code, 2 runs (432 atoms): 21 to 34 s each on one H100.", "RPBE single point, with a search for lower electronic states, in the DFT code, 2 runs (432 atoms): 23 to 35 s each on one H100.", "rev-vdW-DF2 single point, with a search for lower electronic states, in the DFT code, 2 runs (432 atoms): 25 to 34 s each on one H100."]}